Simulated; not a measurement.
{"formula": "Sr2InTaO6", "space_group": "P2_1/c", "property": "Bader charges", "method": {"name": "r²SCAN, with Bader's analysis of the density", "program": "our DFT code", "known_error": "In our tests on over 100 crystals, our DFT code's and VASP's mean charges of an element differed by 0.01 e in the median, and by about 0.3 e at most, in perchlorates, where our DFT code's match a calculation with all the electrons."}, "notes": ["A Bader charge is not an oxidation state: in a salt it's usually smaller, and in an alloy it also counts how the atoms share the space.", "Our own script averages the atoms' charges, and gives any maximum of the density on a bond between two like atoms of a non-metal or metalloid to those atoms.", "The values leave out spin–orbit coupling.", "The remaining notes are on the crystal's structure and ground state.", "In a wide-gap oxide of Ti, V, Nb, Ta, Mo or W, the gap in r²SCAN is typically 0 to 15% below the measured edge of absorption, by our tests."], "values": {"mean_charges_e": {"Sr": 1.63, "In": 1.99, "Ta": 3.0, "O": -1.37}, "mean_basin_volumes_Å3": {"Sr": 16.1, "In": 11.1, "Ta": 8.8, "O": 13.7}}, "structure": {"cell": {"a": 5.734, "b": 5.766, "c": 9.934, "beta": 125.18}, "sites": [["Sr", "4e", 0.2554, 0.0295, 0.7496], ["In", "2a", 0, 0, 0], ["Ta", "2d", 0.5, 0, 0.5], ["O", "4e", 0.1918, 0.016, 0.2606], ["O", "4e", 0.2613, 0.7059, 0.0349], ["O", "4e", 0.333, 0.2259, 0.0372]], "relaxed_in": "r²SCAN", "starting_structure": "a measured one from the Crystallography Open Database"}, "ground_state": {"method": "r²SCAN", "program": "our DFT code", "energy_above_hull_meV_per_atom": 0, "magnetic_order": "none"}, "run_times": {"this_property": ["Our DFT code, r²SCAN single point with Bader charges (20 atoms, 150 k-points): 13 s on 16 vCPUs (Intel Xeon)."]}}